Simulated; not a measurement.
{"formula": "KTlB2Br8", "space_group": "R-3", "property": "orbital make-up of the electronic states", "method": {"name": "r²SCAN+rVV10, with Löwdin's projections of the states", "program": "our DFT code", "known_error": "In our tests on 61 crystals, our DFT code and VASP agreed within 0.05 eV on a centre and 1 point on a share nine times in ten, but another choice of orbitals often changes a share by 10 to 60% of itself, and typically moves a centre by 0.1 eV, or by 0.3 for an early metal's d and 0.7 for a metal's p."}, "notes": ["Our DFT code projects the states on free atoms' orbitals, made orthogonal by Löwdin's method, and our own script averages over energy, so counts and shares are approximate.", "A shell's centre is the mean energy of the middle 80% of its filled states, over all its element's atoms, and its marks are the means around their 10% and 90% points. Its count includes its share of the bonds, so a formally empty shell has one too.", "Energies are from the valence-band top, and states are counted down to −17 eV. A shell may have gaps between its marks, so its centre is a mean and needn't be a level. Weight in a distant band can pull a mark far out, and the centre too.", "The shares of the highest filled and the lowest empty state are means over any states that are degenerate with them. Those within 0.3 eV can differ, since a flatter band nearby can outweigh that state.", "The rest of the states lies in shells that aren't named, such as most elements' outer s, or in no orbital, as between the atoms. At the lowest empty state it is so large that the named shells are a poor description. Most metals' empty p shells aren't projected on, so their neighbours' counts and shares take in part of that weight.", "These states are calculated without spin–orbit coupling, which would split Br 4p and Tl 6p.", "The remaining notes are on the crystal's structure and ground state.", "Without spin–orbit coupling, the gap in r²SCAN+rVV10 of a halide of Tl or Pb is typically about 10% too narrow.", "With spin–orbit coupling a gap in r²SCAN+rVV10 is usually too narrow, so it needn't be nearer the real one than the gap without."], "structure": {"cell": {"a": 6.601, "c": 28.169}, "sites": [["K", "3a", 0, 0, 0], ["Tl", "3b", 0, 0, 0.5], ["B", "6c", 0, 0, 0.2404], ["Br", "6c", 0, 0, 0.1692], ["Br", "18f", 0.0169, 0.4165, 0.9317]], "relaxed_in": "r²SCAN+rVV10", "starting_structure": "a calculated one from the Alexandria database"}, "values": {"filled_shells": {"K 3p": {"electrons_per_atom": 6.0, "centre_eV": -12.25, "lower_mark_eV": -12.3, "upper_mark_eV": -12.2}, "Tl 6s": {"electrons_per_atom": 2.0, "centre_eV": -3.08, "lower_mark_eV": -4.1, "upper_mark_eV": -0.6}, "Tl 6p": {"electrons_per_atom": 0.7, "centre_eV": null, "lower_mark_eV": null, "upper_mark_eV": -0.8}, "B 2p": {"electrons_per_atom": 2.2, "centre_eV": null, "lower_mark_eV": null, "upper_mark_eV": -3.2}, "Br 4p": {"electrons_per_atom": 5.2, "centre_eV": -1.61, "lower_mark_eV": -4.4, "upper_mark_eV": -0.2}}, "shares_within_0.3_eV_of_the_valence_band_top_percent": {"Br 4p": 98, "Tl 6s": 1, "the rest": 1}, "shares_within_0.3_eV_of_the_conduction_band_bottom_percent": {"Tl 6p": 64, "Br 4p": 13, "B 2p": 3, "the rest": 19}, "shares_of_the_highest_filled_state_percent": {"Br 4p": 99, "Tl 6p": 1}, "shares_of_the_lowest_empty_state_percent": {"Tl 6p": 41, "Br 4p": 10, "B 2p": 9, "the rest": 40}}, "ground_state": {"method": "r²SCAN+rVV10", "program": "our DFT code", "energy_above_hull_meV_per_atom": 6, "magnetic_order": "none"}, "notes_on_the_results": {"notes": ["Part of Tl 6p lies far down, among the s bands, which pull its lower mark down to −14.6 eV, and can pull its centre too, which comes out at −3.79 eV, so neither is given as a value.", "Part of B 2p lies far down, among the s bands, which pull its lower mark down to −14.0 eV, and can pull its centre too, which comes out at −6.27 eV, so neither is given as a value.", "The highest energy at which K 3p holds most of the states is −12.23 eV, and the next band begins 2.60 eV above that."]}, "run_times": {"this_property": ["Our DFT code, r²SCAN+rVV10 single point with density of states (12 atoms, 5×5×5 k-mesh, 10×10×10 k-mesh for the density of states): 58 s on 16 vCPUs (Intel Xeon)."]}}